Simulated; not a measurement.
{"fragment": "CH3CH", "formula": "C2H4", "face": "TiSi(210)", "about": "Part of a network of reactions for the thermal atomic layer deposition of TiSi on itself. The slab was cut from the crystal at rev-vdW-DF2's lattice (a = 6.520, b = 3.632, c = 4.994 Å), and is 8.2 Å thick, with its lowest 56% of atoms held and Si outermost. In rev-vdW-DF2 it had the lowest surface energy of 38 endings of 9 low-index faces that aren't polar, each in its smallest cell, at chemical potentials midway between those of the film's equilibria with its two neighbouring solids. In rev-vdW-DF2's tests of this slab with Cl, CO and an adatom, a finer k-mesh than the energies' moved an energy of adsorption by up to 0.005 eV (0.3%), a wider cell (where the site was the same) by 0.006 eV (0.4%), and more held layers by 0.03 eV (1.6%), where the percentages are of those energies' mean size.", "method": "Plane-wave PAW DFT. rev-vdW-DF2 made the structures and vibrations, from starts that learned potentials proposed, and r²SCAN+rVV10, optB88-vdW and RPBE are single points on those structures. optB88-vdW is close kin to rev-vdW-DF2, so their agreement shows little, and RPBE has no dispersion, so it binds large fragments too weakly. A star marks what is adsorbed. Each fragment is alone in its cell on a clean face, where a film that grows is crowded and rough. Energies are electronic, with no zero-point energy unless they say so. The slab is Ti32Si32, with its lowest 36 atoms held, in a cell of 0.97 nm² by 25 Å, with a dipole correction. Its k-mesh is 2×2 shifted for structures and 3×3 shifted for energies, which are extrapolated from a Gaussian smearing of 0.2 eV. Each energy had a search for lower electronic states. rev-vdW-DF2's also tested for a magnet, and the other methods have spin only where it found one. Free molecules and solids were relaxed in rev-vdW-DF2 too, in cells and meshes of their own, and each method has one cutoff for them and the slab. Atoms count as bonded within 1.22 times the sum of their covalent radii plus 0.1 Å, and hollows of different stacking aren't told apart. Wavenumbers are with the slab held still, so by the reduced mass the stretch of a bond to one of its atoms is too low, by up to about half where that atom is much the lighter.", "search": "The learned potential PET-MAD relaxed 40 starts, which were made by docking it at random sites. It then tried 16 changes to the lowest. Another learned potential relaxed 96 more starts. DFT relaxed 4 of the proposed structures.", "known_errors": ["Against 9 binding energies of H, O and small molecules on Ru, Rh and Ir, derived from measurements, the mean absolute error was 0.33 eV (29% of the mean size) in rev-vdW-DF2, 0.49 (43%) in r²SCAN+rVV10, 0.33 (29%) in optB88-vdW and 0.29 (25%) in RPBE. In rev-vdW-DF2, all of them were too strong. RPBE's error is mostly that of NH₃ and two alkanes, which it binds too weakly or not at all. In rev-vdW-DF2, 7 differences between them of over 0.2 eV (0.61 on average) were 25% off, and 100% had the right sign. So rev-vdW-DF2 missed our pass mark (0.2 eV and 25%, with differences under 50% off and 85% right in sign). Trends between faces are barely tested. No measured case had a halogen, a precursor or a large ligand, or was on Mo or a compound.", "A random 75 early fragments were searched again, about three times as hard and from another seed. In rev-vdW-DF2 that found a state over 0.1 eV lower (3% of a mean formation energy) in 6 of them, by at most 0.8 eV. The larger ones among them had had about 50 to 65 starts on PET-MAD, where later ones have 112."], "formation_energy_eV": {"reaction": "2 CH4(g) → CH3CH* + 2 H2(g)", "rev-vdW-DF2": 1.02, "r²SCAN+rVV10": 1.18, "optB88-vdW": 1.06, "RPBE": 1.91, "range": "0.89 eV, 69% of their mean size (0.16 eV without RPBE)", "signs": "agree"}, "in_rev-vdW-DF2": {"bonded": "C to 1 Si and 2 Ti; H to 1 Ti (×2); C to 1 Ti", "bonds_to_the_slab_Å": {"C1–Si(s)": [1.89], "C1–Ti(s)": [2.2, 2.3], "H2–Ti(s)": [2.12], "C3–Ti(s)": [2.48], "H4–Ti(s)": [2.04]}, "own_bonds_Å": {"C1–H2": 1.12, "C1–C3": 1.51, "C3–H4": 1.15, "C3–H5": 1.1, "C3–H6": 1.1}, "bader_charge_e": -1.13, "bader_charges_e": {"C1": -1.13, "H2": 0.0, "C3": -0.03, "H4": -0.05, "H5": 0.04, "H6": 0.04}, "work_function_eV": {"clean": 4.59, "with_it": 4.14}, "d_band_centre_of_the_bonded_atoms_when_clean_eV": 1.05, "largest_move_of_a_slab_atom_Å": 0.22, "wavenumbers_cm-1": "147 211 243 326 374 527 669 977 996 1039 1213 1340 1396 1526 2482 2698 2942 3004", "poses_and_their_eV_above_it_on_the_structures_mesh": [["C to 1 Si and 2 Ti; H to 1 Ti (×2); C to 1 Ti", 0.0], ["C to 1 Si and 2 Ti; H to 1 Ti (×2); C to 1 Ti", 0.26], ["C to 1 Si and 2 Ti; H to 1 Ti", 0.35]], "structure_Å": "C1 0.00 0.00 0.96; H2 0.88 -0.63 1.26; C3 -1.08 -0.06 2.02; H4 -2.14 0.15 1.64; H5 -0.97 0.71 2.80; H6 -1.15 -1.05 2.48; Ti(s) 1.00 -1.08 -0.80; Ti(s) -1.75 0.15 -0.36; Si(s) 0.40 1.63 0.09"}, "run_times": ["a search for a fragment's poses with the learned potential PET-MAD (70 atoms): 101 s on 16 vCPUs (AMD EPYC).", "relaxations with a learned potential, and not DFT (70 atoms): 12 s on one shared H100.", "rev-vdW-DF2 relaxation of a slab, 5 runs (64 to 70 atoms): 47 to 129 s each on 16 vCPUs (AMD EPYC, Intel Xeon).", "rev-vdW-DF2 single point on a slab, with a search for lower electronic states, 3 runs (64 to 70 atoms): 60 to 227 s each on 16 vCPUs (AMD EPYC, Intel Xeon).", "r²SCAN+rVV10 single point on a slab, with a search for lower electronic states, 2 runs (64 to 70 atoms): 106 to 346 s each on 16 vCPUs (AMD EPYC, Intel Xeon).", "optB88-vdW single point on a slab, with a search for lower electronic states, 2 runs (64 to 70 atoms): 40 to 72 s each on 16 vCPUs (AMD EPYC, Intel Xeon).", "RPBE single point on a slab, with a search for lower electronic states, 2 runs (64 to 70 atoms): 22 to 32 s each on 16 vCPUs (AMD EPYC, Intel Xeon).", "rev-vdW-DF2 force constants of an adsorbate by finite differences in the DFT code (70 atoms): 315 s on 16 vCPUs (AMD EPYC)."]}